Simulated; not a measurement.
{"formula": "Li2TlInTe4", "space_group": "I-4", "property": "refractive index and optical absorption", "method": {"name": "r²SCAN+rVV10 by independent particles, moved to HSE06's gap, without excitons, local fields, phonons or spin–orbit coupling", "program": "dft", "known_error": "In our tests on 54 crystals with direct gaps over 1.2 eV, it missed the refractive index measured below the gap by 3% on average, while Abbe numbers were about a quarter too high, and absorption near the edge was often only half the measured."}, "notes": ["The onsets share the error of HSE06's gap. In our tests on 56 compounds of Tl, Pb or Bi, HSE06 without spin–orbit coupling missed the measured gap by 0.5 eV on average, and was usually too wide.", "The remaining notes are on the crystal's structure and ground state.", "The gap in r²SCAN+rVV10 is typically 20 to 30% too narrow, by our tests.", "With spin–orbit coupling a gap in r²SCAN+rVV10 is usually too narrow, so it needn't be nearer the real one than the gap without."], "caution": "Some of these results are doubtful; see the notes after them.", "values": {"refractive_index_at_long_wavelengths": 2.76, "electronic_permittivity": 7.6, "refractive_index_at_589_nm": 3.59, "refractive_index_at_589_nm_by_polarisation": {"across c": 3.57, "along c": 3.63}, "birefringence_at_long_wavelengths": 0.002, "birefringence_at_589_nm": 0.06, "abbe_number": null, "onset_of_direct_absorption_at_1_per_μm_eV": 1.77, "onset_above_band_gap_eV": 0.1, "onset_of_direct_absorption_at_10_per_μm_eV": 2.15, "direct_absorption_at_589_nm_per_μm": 8.1, "efficiency_of_an_ideal_solar_cell_0.5_μm_thick_by_direct_absorption_percent": 26.0}, "structure": {"cell": {"a": 6.456, "c": 12.732}, "sites": [["Li", "2a", 0, 0, 0], ["Li", "2c", 0, 0.5, 0.25], ["Tl", "2b", 0, 0, 0.5], ["In", "2d", 0, 0.5, 0.75], ["Te", "8g", 0.2376, 0.2451, 0.1272]], "relaxed_in": "r²SCAN+rVV10", "starting_structure": "a calculated one from the Open Quantum Materials Database"}, "ground_state": {"method": "r²SCAN+rVV10", "program": "dft", "energy_above_hull_meV_per_atom": 49, "magnetic_order": "none"}, "notes_on_the_results": {"notes": ["Every transition is moved up by 0.40 eV, which makes the least direct gap 1.71 eV, as in HSE06. The band gap in HSE06 is 1.66 eV, and without phonons nothing is absorbed between the two.", "The transition across r²SCAN+rVV10's least direct gap, at Γ, is allowed: its Kane energy 2|p|²/m is 1.78 eV, as a mean over polarisations (0.00 across c and 5.3 along c). Another strong transition lies only 0.06 eV higher, and isn't counted.", "The polarisations' onsets lie close together: their spread, from where one reaches 1 per μm to where all do, is 0.05 eV.", "Up to 9 eV, the mean ε₂, smoothed by 0.1 eV, has peaks of 8.8 at 2.4 eV, 8.6 at 3.4 eV and 9.4 at 6.1 eV.", "Light of 589 nm lies above the direct gap, so the index there is the real part of a complex one, which we haven't tested and which can change fast with the wavelength. The mean index doesn't rise from 656 nm to 486, where it is 3.39 and 2.90, so it has no Abbe number.", "Sunlight (AM1.5G) offers 23.7 mA/cm² above the band gap of 1.66 eV, of which a film 500 nm thick on a mirror, with no reflection at its front, absorbs 20.8. With only the radiative loss of a perfect absorber with that gap, a film's efficiency would be 26.0%.", "Spin–orbit coupling, which is left out, narrows the least direct gap by 0.30 eV, and may move the onsets by as much. The absorption at 589 nm could then be much stronger. A solar cell's efficiency could be far from this one."]}, "run_times": {"this_property": ["HSE06 single point with band energies (8 atoms, 75 k-points, bands at 3 k-points): 28 s on 16 vCPUs (Intel Xeon).", "r²SCAN+rVV10 single point with independent-particle optics (8 atoms, 75 k-points, 95 bands, k·p interpolation between the k-points): 49 s on 4 vCPUs (Intel Xeon).", "r²SCAN+rVV10 single point with independent-particle optics (8 atoms, 75 k-points, 1 k-point for the optics, 14 empty bands): 46 s on 4 vCPUs (Intel Xeon).", "Together these used 14 vCPU-minutes."]}}